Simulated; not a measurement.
{"formula": "CsAgZnCl5", "space_group": "C2/c", "property": "refractive index and optical absorption", "method": {"name": "r²SCAN+rVV10 by independent particles, moved to HSE06's gap, without excitons, local fields, phonons or spin–orbit coupling", "program": "dft", "known_error": "We have no test on magnets, and in our tests on 54 other crystals with direct gaps over 1.2 eV, it missed the refractive index measured below the gap by 3% on average."}, "notes": ["The onsets share the error of HSE06's gap. We have no test on such magnets, and in our tests on 44 magnetic insulators of 3d metals HSE06 missed the measured gap by 0.7 eV on average.", "Coordinates of k are in the reciprocal axes of the conventional cell.", "The remaining notes are on the crystal's structure and ground state.", "r²SCAN+rVV10 can choose the wrong magnetic order, or give one to a crystal that really has none."], "caution": "Some of these results are doubtful; see the notes after them.", "values": {"refractive_index_at_long_wavelengths": 2.27, "electronic_permittivity": 5.53, "refractive_index_at_589_nm": 1.54, "refractive_index_at_589_nm_by_polarisation": {"at 6° from c": 0.58, "nearly perpendicular to the bc plane": 1.86, "along b": 2.19}, "birefringence_at_long_wavelengths": 1.381, "birefringence_at_589_nm": 1.613, "abbe_number": null, "onset_of_direct_absorption_at_1_per_μm_eV": 1.41, "onset_above_band_gap_eV": 0.04, "onset_of_direct_absorption_at_10_per_μm_eV": 1.41, "direct_absorption_at_589_nm_per_μm": 9.9, "efficiency_of_an_ideal_solar_cell_0.5_μm_thick_by_direct_absorption_percent": 32.0}, "structure": {"cell": {"a": 9.203, "b": 11.835, "c": 8.988, "beta": 109.88}, "sites": [["Cs", "4e", 0, 0.3596, 0.25], ["Ag", "4a", 0, 0, 0], ["Zn", "4e", 0, 0.7031, 0.25], ["Cl", "4e", 0, 0.0685, 0.25], ["Cl", "8f", 0.1128, 0.1857, 0.6076], ["Cl", "8f", 0.1786, 0.3985, 0.9332]], "relaxed_in": "r²SCAN+rVV10", "starting_structure": "a calculated one from the Alexandria database"}, "ground_state": {"method": "r²SCAN+rVV10", "program": "dft", "energy_above_hull_meV_per_atom": 59, "magnetic_order": "antiferromagnetic"}, "notes_on_the_results": {"notes": ["Every transition is moved up by 1.00 eV, which makes the least direct gap 1.41 eV, as in HSE06. The band gap in HSE06 is 1.36 eV, and without phonons nothing is absorbed between the two.", "The transition across r²SCAN+rVV10's least direct gap, at the zone-boundary point k = (0, 1, 0.5), is weak: its Kane energy 2|p|²/m is 0.51 eV, as a mean over polarisations. No transition at that point up to 3.0 eV higher has a mean Kane energy of 1 eV. But absorption is strong just above that gap, so the transition across the least direct gap doesn't describe the edge.", "Some polarisation reaches 1 per μm at 1.41 eV, and at 2.09 eV all of them do, a spread of 0.68 eV. The first polarisation lies along c and the last at 34° from a, 76° apart.", "Up to 8 eV, the mean ε₂, smoothed by 0.1 eV, has peaks of 15 at 1.5 eV, 2.5 at 2.7 eV, 0.93 at 4.1 eV and 1.7 at 7.2 eV.", "Light of 589 nm lies above the direct gap, so the index there is the real part of a complex one, which we haven't tested and which can change fast with the wavelength. The mean index rises by 0.7237 from 656 to 486 nm, for an Abbe number of 0.8, which doesn't count, since the crystal absorbs at or near those wavelengths.", "The mean indices, the absorption, its onsets and the efficiency are from n and k averaged over the three principal polarisations, whose permittivities are the eigenvalues of the complex tensor. The electronic permittivity is the mean of those eigenvalues in the static limit, and so needn't be the mean index squared. At 589 nm the three polarisations have indices of 0.58, 1.86 and 2.19, and coefficients 4πk/λ of 25, 1.2 and 3.8 per μm. The onsets that are given for single polarisations are for linear ones, which needn't be these. Where the polarisations differ much, a real film or powder can be far from their mean, depending on its grains' size and orientation. Strong transitions at lower photon energies push at least one polarisation's ε₁ near or below zero there. Local fields and those transitions' lifetimes would move and weaken that resonance, so the values at this wavelength are only rough.", "Sunlight (AM1.5G) offers 34.2 mA/cm² above the band gap of 1.36 eV, of which a film 500 nm thick on a mirror, with no reflection at its front, absorbs 32.6. With only the radiative loss of a perfect absorber with that gap, a film's efficiency would be 32.0%. That is as uncertain as the absorption near the edge.", "The shift exceeds the gap that it corrects, so the strength of the absorption near the edge is uncertain. Where that absorption is strong, the index is uncertain too, even at long wavelengths. In a magnet one shift for all transitions is crude, and those within an ion's own shell, which colour many such crystals, are missing.", "The remaining notes are on the crystal's structure and ground state.", "In r²SCAN+rVV10, a gap as narrow as this crystal's is often half the real one, or less."]}, "run_times": {"this_property": ["HSE06 single point with band energies (16 atoms, 18 k-points, bands at 6 k-points, spin-polarised): 88 s on 16 vCPUs (Intel Xeon).", "r²SCAN+rVV10 single point with independent-particle optics (16 atoms, 100 k-points, 157 bands, k·p interpolation between the k-points, spin-polarised): 2.3 min on 16 vCPUs (Intel Xeon).", "r²SCAN+rVV10 single point with independent-particle optics (16 atoms, 100 k-points, 1 k-point for the optics, 21 empty bands, spin-polarised): 2.5 min on 16 vCPUs (Intel Xeon).", "Together these used 99 vCPU-minutes."]}}